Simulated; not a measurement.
{"formula": "RbHgPd2F8", "space_group": "P-1", "property": "band gap", "method": {"name": "HSE06, without phonons or spin–orbit coupling", "program": "dft", "known_error": "We have no test on such magnets, and in our tests on 44 magnetic insulators of 3d metals HSE06 missed the measured gap by 0.7 eV on average."}, "notes": ["The least direct gap is taken within one spin.", "Spin–orbit coupling, which is left out, may change this gap.", "Coordinates of k are in the reciprocal axes of the conventional cell.", "The remaining notes are on the crystal's structure and ground state.", "r²SCAN can choose the wrong magnetic order, or give one to a crystal that really has none."], "caution": "The crystal's structure or ground state is in some doubt; see the notes after the results.", "structure": {"cell": {"a": 4.374, "b": 5.255, "c": 8.796, "alpha": 84.27, "beta": 88.8, "gamma": 81.29}, "sites": [["Rb", "1a", 0, 0, 0], ["Hg", "1b", 0, 0, 0.5], ["Pd", "2i", 0.4907, 0.5014, 0.2918], ["F", "2i", 0.1018, 0.7393, 0.3111], ["F", "2i", 0.125, 0.7396, 0.7282], ["F", "2i", 0.4157, 0.279, 0.4793], ["F", "2i", 0.4367, 0.2991, 0.8962]], "relaxed_in": "r²SCAN", "starting_structure": "a calculated one from the Alexandria database"}, "values": {"band_gap_eV": 0.59, "gap_type": "indirect", "valence_top_at": "zone-boundary point k = (0, 0.5, 0.5)", "conduction_bottom_at": "zone-boundary point k = (0.5, 0, 0.5)", "least_direct_gap_eV": 0.66, "least_direct_gap_at": "zone-boundary point k = (0, 0.5, 0.5)", "band_gap_with_spin_orbit_eV": null, "sizes_of_the_largest_moments_within_atomic_spheres_μB": {"Pd": 0.3}}, "ground_state": {"method": "r²SCAN", "program": "dft", "energy_above_hull_meV_per_atom": 82, "band_gap_eV": 0.2, "band_gap_with_spin_orbit_eV": 0.18, "magnetic_order": "ferromagnetic", "kind_of_order_is_decided_in_this_method": false}, "notes_on_the_results": {"notes": ["Both edges belong to the minority spin.", "HSE06 with spin–orbit coupling isn't set up here for magnets. The change that the coupling makes in r²SCAN would leave a gap of 0.57 eV, but what it does to this partly filled shell there needn't hold in HSE06.", "The remaining notes are on the crystal's structure and ground state.", "The magnetic order is undecided, since the lowest states are too close to rank with confidence.", "The gap depends on the order: in r²SCAN and on the same k-points, another state, with opposed spins and no net moment, has a gap that is 0.07 eV wider."]}, "run_times": {"this_property": ["HSE06 single point with band energies, 3 runs (12 atoms, 40 k-points, spin-polarised): from 35 s (bands at 7 k-points) to 86 s (bands at 5 k-points) on 16 vCPUs (Intel Xeon), summing to 2.9 min.", "PBEsol+U single point, 2 runs (12 atoms, 18 k-points, spin-polarised): 10 to 11 s each on 4 vCPUs (Intel Xeon).", "PBEsol+U search for the lowest filling of the orbitals (12 atoms, 18 k-points, spin-polarised, light settings): 36 s on 4 vCPUs (Intel Xeon).", "Together these used 50 vCPU-minutes."]}}